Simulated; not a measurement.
{"formula": "MgZn3Se4", "space_group": "P-43m", "property": "a dopant's or impurity's charge states, levels and formation energy", "of": {"defect": "Pt on Mg's site"}, "series": ["Guests on Mg's site in MgZn3Se4 (P-43m)", "Pt on Mg's site in different crystals"], "results": {"r²SCAN": {"method": {"name": "r²SCAN supercell at one k-point, searched from several starting structures in PBEsol, corrected for its size, and set against HSE06's band edges, with the energies of the states that are stable or nearly so from a larger supercell of 96 atoms", "program": "VASP 6.6.1 for the supercells and the alignment of the band edges, and our DFT code for the host's permittivities, gap in HSE06 and competing phases, with our own scripts for the search, the relaxations and the size correction", "known_error": "As it's run here, against 33 measured levels of 4d and 5d metals on a site (21 in Si or Ge), this method was 0.18 eV off on average, or 14% of the gap (35% at worst), and mostly too high, where guessing mid-gap is 26% off. Any that it didn't find in the gap (5) count as at its edge. That passed our mark. The tests of the method as it's run here weren't blind: the calculation, and our rules for which values count, were refined after results on those cases had been seen, though nothing was fitted to them. Formation energies were checked only for 8 interstitial 3d metals in Si, and were 0.43 eV (16%) from measured ones on average, and mostly too low.", "formation_energies": "They are VASP's, all lowered by 0.03 eV, which is our DFT code's difference from it on single points at a charge of 0, each with its own elements. That is because VASP's PAW files here are lighter."}, "values": {"host_band_gap_in_HSE06_eV": 2.64, "stable_charges": [2, 1, 0, -1, -2], "transition_levels": [{"charges": "+2/+1", "above_valence_band_eV": 0.06, "below_conduction_band_eV": 2.58}, {"charges": "+1/0", "above_valence_band_eV": 0.94, "below_conduction_band_eV": 1.69}, {"charges": "0/-1", "above_valence_band_eV": 1.87, "below_conduction_band_eV": 0.77}, {"charges": "-1/-2", "above_valence_band_eV": 2.37, "below_conduction_band_eV": 0.27}], "formation_energy_with_fermi_level_at_valence_band_top_eV": {"+3": 1.38, "+2": 0.98, "+1": 1.04, "0": 1.99, "-1": 3.85, "-2": 6.23}, "formation_energy_with_fermi_level_in_mid_gap_eV": 1.99, "growth_for_these_energies": {"favours_the_defect": "most", "chemical_potentials_from_elements_at_0_K_eV": {"Pt": -0.21, "Mg": -2.36}, "in_equilibrium_with": ["the phases into which the crystal would decompose, in its place", "solid Pt₅Se₄ from the Materials Project", "solid PtSe₂ from the Materials Project", "solid MgSe from the Materials Project"]}, "unpaired_electrons": {"+2": null, "+1": null, "0": 2, "-1": 1, "-2": 0}, "capture_of_a_carrier": {"charge_before": 1, "captures": "electron", "zero_phonon_line_eV": 1.69, "relaxation_energy_eV": 0.34, "mean_phonon_energy_meV": 17, "huang_rhys_factor": 20.4, "classical_barrier_to_nonradiative_capture_eV": 1.34, "emission_peak_if_radiative_eV": 1.35, "emission_width_at_300_K_eV": 0.32}}, "bader_charges": {"method": "Bader's partition of r²SCAN's density in our DFT code, on VASP's structures and spins, in units of e. They are usually much smaller than formal charges.", "by_the_cell's_charge": {"+2": {"guest": 0.19, "atom_that_it_replaces": 1.64, "nearest_neighbours": [{"element": "Se", "count": 4, "mean_charge": -0.49, "in_the_perfect_crystal": -1.04}]}, "+1": {"guest": 0.19, "atom_that_it_replaces": 1.64, "nearest_neighbours": [{"element": "Se", "count": 4, "mean_charge": -0.58, "in_the_perfect_crystal": -1.04}]}, "0": {"guest": 0.1, "atom_that_it_replaces": 1.64, "nearest_neighbours": [{"element": "Se", "count": 4, "mean_charge": -0.66, "in_the_perfect_crystal": -1.04}]}, "−1": {"guest": -0.09, "atom_that_it_replaces": 1.64, "nearest_neighbours": [{"element": "Se", "count": 4, "mean_charge": -0.71, "in_the_perfect_crystal": -1.04}]}, "−2": {"guest": -0.34, "atom_that_it_replaces": 1.64, "nearest_neighbours": [{"element": "Zn", "count": 1, "mean_charge": 0.77, "in_the_perfect_crystal": 0.84}, {"element": "Se", "count": 4, "mean_charge": -0.74, "in_the_perfect_crystal": -1.04}]}}}, "second_code": {"method": "Our DFT code repeated the stable states in r²SCAN as single points on VASP's structures and spins, with its own PAW files and its own energies of the elements. It then searched each for a lower electronic state, with the spin free and the atoms held. The structures, the band edges, any change in a larger supercell and any hydrogen-like estimate are taken from the first calculation, so those aren't checked.", "levels_above_valence_band": {"(+2/+1)": {"VASP_eV": 0.06, "dft_eV": 0.06, "difference_as_percent_of_the_gap": -0.1}, "(+1/0)": {"VASP_eV": 0.94, "dft_eV": 0.95, "difference_as_percent_of_the_gap": 0.2}, "(0/−1)": {"VASP_eV": 1.87, "dft_eV": 1.87, "difference_as_percent_of_the_gap": 0.2}, "(−1/−2)": {"VASP_eV": 2.37, "dft_eV": 2.37, "difference_as_percent_of_the_gap": 0.0}}, "formation_energy_from_the_elements_in_mid_gap": {"VASP_eV": 4.17, "dft_eV": 4.14, "difference_as_percent": -0.6}, "search_by_charge": {"+2": "It found no state more than 0.05 eV lower.", "+1": "It found no state more than 0.05 eV lower.", "0": "It found no state more than 0.05 eV lower.", "−1": "It found no state more than 0.05 eV lower.", "−2": "It found no state more than 0.05 eV lower."}}, "g0w0": {"method": "Our DFT code ran G₀W₀ from r²SCAN, without spin–orbit coupling, on the host's own cell, with a k-mesh of 3×3×3, and on the defect's closed shells, with the supercell's 48 sites and one k-point. A closed shell's quasiparticle gives the level with the atoms held, and our own code corrects that for the cell's size, taking its charge as a point. VASP's energy of the relaxation that follows is added where an electron leaves, and subtracted where one arrives. A level that takes several electrons at once is the mean of its steps. These levels weren't converged in the cell's size or checked against measurements, and a d or f level can depend strongly on the functional from which G₀W₀ starts.", "host's_gap_eV": 3.07, "levels": {"(−1/−2)": {"r²SCAN's_level_as_percent_of_HSE06's_gap": 90, "G₀W₀'s_level_above_its_valence_band_eV": 2.66, "as_percent_of_its_gap": 87, "steps": [{"from_charge": -2, "to_charge": -1, "G₀W₀'s_level_with_the_atoms_held_eV": 2.28, "r²SCAN's_relaxation_energy_eV": 0.28, "change_in_a_larger_supercell_eV": 0.09}]}}}}, "HSE06": {"method": {"name": "HSE06 supercell at one k-point, with the atoms relaxed from where r²SCAN left them after a search in PBEsol, and corrected for its size, with r²SCAN's changes of energy in a larger supercell of 96 atoms", "program": "Our DFT code, after the semilocal runs in VASP 6.6.1, with our own scripts for the search, the relaxations and the size correction", "known_error": "As it's run here, against 33 measured levels of 4d and 5d metals on a site (21 in Si or Ge), this method was 0.12 eV off on average, or 10% of the gap (32% at worst), and mostly too high, where guessing mid-gap is 26% off. Any that it didn't find in the gap (6) count as at its edge. That passed our mark. The tests of the method as it's run here weren't blind: the calculation, and our rules for which values count, were refined after results on those cases had been seen, though nothing was fitted to them."}, "values": {"host_band_gap_eV": 2.64, "stable_charges": [1, 0, -1, -2], "transition_levels": [{"charges": "+1/0", "above_valence_band_eV": 0.81, "below_conduction_band_eV": 1.83}, {"charges": "0/-1", "above_valence_band_eV": 1.78, "below_conduction_band_eV": 0.86}, {"charges": "-1/-2", "above_valence_band_eV": 2.53, "below_conduction_band_eV": 0.11}], "capture_of_a_carrier": {"charge_before": -1, "captures": "hole", "zero_phonon_line_eV": 1.78, "relaxation_energy_eV": 0.35, "mean_phonon_energy_meV": 18, "huang_rhys_factor": 19.7, "classical_barrier_to_nonradiative_capture_eV": 1.43, "emission_peak_if_radiative_eV": 1.42, "emission_width_at_300_K_eV": 0.32}}}, "DD-RSH-CAM": {"method": {"name": "DD-RSH-CAM supercell at one k-point, with the atoms relaxed from where r²SCAN left them after a search in PBEsol, and corrected for its size, with r²SCAN's changes of energy in a larger supercell of 96 atoms", "program": "Our DFT code, after the semilocal runs in VASP 6.6.1, with our own scripts for the search, the relaxations and the size correction", "known_error": "As it's run here, against 31 measured levels of 4d and 5d metals on a site (21 in Si or Ge), this method was 0.17 eV off on average, or 13% of the gap (32% at worst), and mostly too high, where guessing mid-gap is 25% off. Any that it didn't find in the gap (6) count as at its edge. That passed our mark. It gave no value for 2 more. The tests of the method as it's run here weren't blind: the calculation, and our rules for which values count, were refined after results on those cases had been seen, though nothing was fitted to them."}, "values": {"host_band_gap_eV": 3.37, "stable_charges": [2, 1, 0, -1, -2], "transition_levels": [{"charges": "+2/+1", "above_valence_band_eV": 0.0, "below_conduction_band_eV": 3.37}, {"charges": "+1/0", "above_valence_band_eV": 1.05, "below_conduction_band_eV": 2.32}, {"charges": "0/-1", "above_valence_band_eV": 2.15, "below_conduction_band_eV": 1.22}, {"charges": "-1/-2", "above_valence_band_eV": 3.08, "below_conduction_band_eV": 0.29}], "capture_of_a_carrier": {"charge_before": -1, "captures": "hole", "zero_phonon_line_eV": 2.15, "relaxation_energy_eV": 0.35, "mean_phonon_energy_meV": 18, "huang_rhys_factor": 19.2, "classical_barrier_to_nonradiative_capture_eV": 2.28, "emission_peak_if_radiative_eV": 1.8, "emission_width_at_300_K_eV": 0.32}}}}, "agreement": "The functionals r²SCAN, HSE06 and DD-RSH-CAM agree that this defect can turn positive (a donor level) or negative (an acceptor level), but not on its charges: in r²SCAN and DD-RSH-CAM it is stable at a charge of +2, +1, 0, −1 and −2; in HSE06 at +1, 0, −1 and −2. A level counts here however deep it is, and needn't dope the crystal. Of the levels that can be compared, (0/−1) differs most: r²SCAN, HSE06 and DD-RSH-CAM put it 71%, 67% and 64% of the way up their gaps, and differ by 7% of the gap. These results aren't independent: the hybrids start from r²SCAN's structures and spins, or from each other's, and try no other charge, and r²SCAN takes HSE06's band edges.", "formation_energy_from_the_elements_in_mid_gap": {"about": "The guest comes from its element at 0 K, and any atom that it replaces returns to its own, so no compound limits their chemical potentials. The Fermi level is in the middle of HSE06's gap, and each method has its own lowest charge there. The elements have r²SCAN's structures and magnetic orders in each method, but for weak moments and moves worth under 0.05 eV, and any change that r²SCAN found in a larger supercell is added in each. Unless it's noted otherwise, the r²SCAN and rev-vdW-DF2 values are VASP's, shifted by our DFT code's difference from it on single points in r²SCAN. The HSE06 value comes from the same code and supercells as its levels, with no dispersion forces. The rev-vdW-DF2 value comes from single points in VASP on r²SCAN's structures and spins, at each charge within 0.5 eV of the lowest in r²SCAN. HSE06's and rev-vdW-DF2's formation energies haven't been checked against measurements. HSE06's value rests on elemental Pt, and a hybrid is poorly suited to a metal with partly filled d bands.", "r²SCAN": {"program": "VASP, shifted towards our DFT code", "charge": 0, "energy_eV": 4.14}, "HSE06": {"program": "our DFT code", "charge": 0, "energy_eV": 3.8, "by_charge_with_fermi_level_at_valence_band_top_eV": {"+1": 2.99, "0": 3.8, "−1": 5.58, "−2": 8.11}}, "rev-vdW-DF2": {"program": "VASP, shifted towards our DFT code", "charge": 0, "energy_eV": 4.05}, "agreement": {"on_the_sign": "they agree", "spread_eV": 0.34, "spread_as_percent_of_the_mean_size": 9}}, "explaining_quantities": {"about": "These are for the first supercell, and the charges that came out stable, except those whose energy is only an estimate. Each functional relaxes from the last one's structure, and stops once it's predicted to gain under 8 meV more (16 in r²SCAN, after its first step), so distances may be a few hundredths of an Å off its own minimum, or still the last one's. One k-point can split bonds that should be equal, by as much as 6% for a soft centre in a narrow gap, and so a splitting of that size doesn't show a real distortion. A guest's move off its site may be false too. Orbitals are Kohn–Sham ones at the supercell's one k-point, which misses the band edges, and count from that functional's own valence-band top with no correction for the cell's charge, so they aren't transition levels. The nearest atoms needn't all be bonded.", "host_band_edges_on_r²SCAN's_structure_with_the_mean_potentials_aligned": {"r²SCAN": {"valence_band_top_eV": 0.0, "conduction_band_bottom_eV": 2.12}, "HSE06": {"valence_band_top_eV": -0.35, "conduction_band_bottom_eV": 2.29}}, "host_static_permittivity_in_r²SCAN_principal_values": [8.8, 8.8, 8.8], "r²SCAN": {"moments_and_shares": "within VASP's atomic spheres", "nearest_atoms_of_the_replaced_atom_Å": {"Se": [2.54, 2.54, 2.54, 2.54]}, "by_charge": {"+2": {"is_settled": false, "nearest_atoms_Å": {"Se": [2.46, 2.46, 2.47, 2.47]}, "guest_off_its_site_Å": 0.02, "largest_move_of_a_host_atom_Å": 0.15, "the_cell's_moment_μB": 2, "moment_on_the_guest_μB": 0.73, "highest_filled_orbital": {"eV": -0.16, "percent_on_the_guest": 27}, "lowest_empty_orbital": {"eV": 0.17, "percent_on_the_guest": 37}}, "+1": {"is_settled": false, "nearest_atoms_Å": {"Se": [2.5, 2.5, 2.51, 2.51]}, "guest_off_its_site_Å": 0.0, "largest_move_of_a_host_atom_Å": 0.06, "the_cell's_moment_μB": 3, "moment_on_the_guest_μB": 1.19, "highest_filled_orbital": {"eV": 0.0, "percent_on_the_guest": 33}, "lowest_empty_orbital": {"eV": 0.73, "percent_on_the_guest": 53}}, "0": {"nearest_atoms_Å": {"Se": [2.49, 2.49, 2.57, 2.57]}, "guest_off_its_site_Å": 0.28, "largest_move_of_a_host_atom_Å": 0.17, "the_cell's_moment_μB": 2, "moment_on_the_guest_μB": 0.96, "highest_filled_orbital": {"eV": 0.54, "percent_on_the_guest": 52}, "lowest_empty_orbital": {"eV": 1.31, "percent_on_the_guest": 62}}, "-1": {"nearest_atoms_Å": {"Se": [2.52, 2.52, 2.53, 2.53]}, "guest_off_its_site_Å": 0.04, "largest_move_of_a_host_atom_Å": 0.12, "the_cell's_moment_μB": 1, "moment_on_the_guest_μB": 0.56, "highest_filled_orbital": {"eV": 1.41, "percent_on_the_guest": 67}, "lowest_empty_orbital": {"eV": 1.97, "percent_on_the_guest": 67}}, "-2": {"nearest_atoms_Å": {"Se": [2.42, 2.43, 2.79, 2.81], "Zn": [2.46]}, "guest_off_its_site_Å": 0.69, "largest_move_of_a_host_atom_Å": 1.22, "the_cell's_moment_μB": 0, "highest_filled_orbital": {"eV": 1.5, "percent_on_the_guest": 66}, "lowest_empty_orbital": {"eV": 3.59, "percent_on_the_guest": 13}}}}, "HSE06": {"moments_and_shares": "Hirshfeld's and Voronoi's, in our DFT code", "nearest_atoms_of_the_replaced_atom_Å": {"Se": [2.54, 2.54, 2.54, 2.54]}, "by_charge": {"+1": {"nearest_atoms_Å": {"Se": [2.47, 2.47, 2.48, 2.48]}, "guest_off_its_site_Å": 0.0, "largest_move_of_a_host_atom_Å": 0.07, "the_cell's_moment_μB": 3, "moment_on_the_guest_μB": 1.31, "highest_filled_orbital": {"eV": -0.08, "percent_on_the_guest": 22}, "lowest_empty_orbital": {"eV": 1.3, "percent_on_the_guest": 42}}, "0": {"nearest_atoms_Å": {"Se": [2.47, 2.47, 2.53, 2.53]}, "guest_off_its_site_Å": 0.28, "largest_move_of_a_host_atom_Å": 0.18, "the_cell's_moment_μB": 2, "moment_on_the_guest_μB": 1.06, "highest_filled_orbital": {"eV": 0.46, "percent_on_the_guest": 29}, "lowest_empty_orbital": {"eV": 1.98, "percent_on_the_guest": 51}}, "-1": {"nearest_atoms_Å": {"Se": [2.48, 2.48, 2.49, 2.5]}, "guest_off_its_site_Å": 0.03, "largest_move_of_a_host_atom_Å": 0.13, "the_cell's_moment_μB": 1, "moment_on_the_guest_μB": 0.61, "highest_filled_orbital": {"eV": 1.25, "percent_on_the_guest": 48}, "lowest_empty_orbital": {"eV": 2.73, "percent_on_the_guest": 54}}, "-2": {"nearest_atoms_Å": {"Se": [2.41, 2.43, 2.78, 2.79], "Zn": [2.47]}, "guest_off_its_site_Å": 0.69, "largest_move_of_a_host_atom_Å": 1.2, "the_cell's_moment_μB": 0, "highest_filled_orbital": {"eV": 1.46, "percent_on_the_guest": 48}, "lowest_empty_orbital": {"eV": 4.17, "percent_on_the_guest": 6}}}}, "DD-RSH-CAM": {"moments_and_shares": "Hirshfeld's and Voronoi's, in our DFT code", "nearest_atoms_of_the_replaced_atom_Å": {"Se": [2.53, 2.53, 2.53, 2.53]}, "by_charge": {"+2": {"nearest_atoms_Å": {"Se": [2.42, 2.42, 2.42, 2.43]}, "guest_off_its_site_Å": 0.02, "largest_move_of_a_host_atom_Å": 0.18, "the_cell's_moment_μB": 2, "moment_on_the_guest_μB": 0.82, "highest_filled_orbital": {"eV": -0.3, "percent_on_the_guest": 13}, "lowest_empty_orbital": {"eV": 1.11, "percent_on_the_guest": 29}}, "+1": {"nearest_atoms_Å": {"Se": [2.47, 2.47, 2.47, 2.47]}, "guest_off_its_site_Å": 0.0, "largest_move_of_a_host_atom_Å": 0.06, "the_cell's_moment_μB": 3, "moment_on_the_guest_μB": 1.37, "highest_filled_orbital": {"eV": -0.17, "percent_on_the_guest": 17}, "lowest_empty_orbital": {"eV": 1.92, "percent_on_the_guest": 42}}, "0": {"nearest_atoms_Å": {"Se": [2.46, 2.46, 2.51, 2.51]}, "guest_off_its_site_Å": 0.27, "largest_move_of_a_host_atom_Å": 0.18, "the_cell's_moment_μB": 2, "moment_on_the_guest_μB": 1.13, "highest_filled_orbital": {"eV": 0.38, "percent_on_the_guest": 24}, "lowest_empty_orbital": {"eV": 2.72, "percent_on_the_guest": 52}}, "-1": {"no_atom_moved_in_this_functional": true, "nearest_atoms_Å": {"Se": [2.51, 2.51, 2.52, 2.52]}, "guest_off_its_site_Å": 0.04, "largest_move_of_a_host_atom_Å": 0.12, "the_cell's_moment_μB": 1, "moment_on_the_guest_μB": 0.68, "highest_filled_orbital": {"eV": 1.25, "percent_on_the_guest": 45}, "lowest_empty_orbital": {"eV": 3.67, "percent_on_the_guest": 56}}, "-2": {"nearest_atoms_Å": {"Se": [2.42, 2.43, 2.79, 2.8], "Zn": [2.48]}, "guest_off_its_site_Å": 0.71, "largest_move_of_a_host_atom_Å": 1.17, "the_cell's_moment_μB": 0, "highest_filled_orbital": {"eV": 1.52, "percent_on_the_guest": 44}, "lowest_empty_orbital": {"eV": 4.87, "percent_on_the_guest": 7}}}}}, "structure": {"host": {"relaxed_in": "r²SCAN", "relaxed_by": "our DFT code", "cell": {"a": 5.738}, "sites": [["Mg", "1a", 0, 0, 0], ["Zn", "3c", 0, 0.5, 0.5], ["Se", "4e", 0.2562, 0.2562, 0.2562]], "starting_structure": "an ordered model of a disordered alloy, made by putting other elements into a structure from the Materials Project or the Crystallography Open Database and relaxing it with the learned potential PET-OMat"}, "defect_in_r²SCAN": {"supercell_vectors_Å": [[-5.738, -5.738, 5.738], [-5.738, 5.738, 5.738], [-5.738, 0.0, -11.475]], "the_16_nearest_atoms_from_the_guest_by_charge_Å": {"+2, not settled": [["Se", 1.46, 1.33, 1.47], ["Se", -1.46, 1.33, -1.47], ["Se", -1.47, -1.34, 1.46], ["Se", 1.47, -1.34, -1.47], ["Zn", 0.09, -2.84, 2.86], ["Zn", -2.88, -2.83, -0.08], ["Zn", -0.08, -2.84, -2.87], ["Zn", -0.04, 2.82, 2.9], ["Zn", 2.88, -2.83, 0.07], ["Zn", 0.05, 2.82, -2.9], ["Zn", 2.9, 2.82, -0.06], ["Zn", -2.89, 2.83, 0.05], ["Zn", 2.95, -0.11, 2.95], ["Zn", -2.94, -0.11, -2.95], ["Zn", -2.96, 0.06, 2.95], ["Zn", 2.96, 0.06, -2.96]], "+1, not settled": [["Se", 1.45, 1.44, 1.44], ["Se", -1.44, 1.44, -1.45], ["Se", 1.45, -1.44, -1.45], ["Se", -1.45, -1.44, 1.45], ["Zn", 0.05, -2.86, 2.87], ["Zn", -0.05, -2.87, -2.87], ["Zn", 2.87, -2.87, 0.05], ["Zn", -2.87, -2.87, -0.05], ["Zn", -2.88, 2.87, 0.03], ["Zn", -0.03, 2.87, 2.88], ["Zn", 2.88, 2.87, -0.04], ["Zn", 0.03, 2.87, -2.89], ["Zn", -2.88, 0.04, 2.88], ["Zn", 2.89, -0.05, 2.87], ["Zn", -2.89, -0.05, -2.88], ["Zn", 2.89, 0.04, -2.89]], "0": [["Se", 1.57, -1.13, -1.57], ["Se", -1.58, -1.12, 1.57], ["Se", 1.38, 1.65, 1.4], ["Se", -1.41, 1.64, -1.38], ["Zn", -0.01, -2.53, -2.86], ["Zn", 2.87, -2.53, 0.01], ["Zn", -0.01, -2.53, 2.88], ["Zn", -2.89, -2.53, 0.01], ["Zn", 2.84, 0.26, 2.86], ["Zn", -2.86, 0.27, -2.84], ["Zn", -0.01, 3.09, -2.82], ["Zn", 2.95, 0.33, -2.95], ["Zn", 2.82, 3.1, 0.0], ["Zn", -2.96, 0.33, 2.96], ["Zn", -0.01, 3.09, 2.84], ["Zn", -2.84, 3.1, 0.02]], "-1": [["Se", -1.53, 1.33, -1.5], ["Se", 1.49, 1.34, 1.54], ["Se", 1.49, -1.41, -1.49], ["Se", -1.5, -1.39, 1.5], ["Zn", 2.81, 2.74, 0.04], ["Zn", -0.04, 2.74, -2.82], ["Zn", -2.85, 2.75, -0.01], ["Zn", 0.0, 2.76, 2.86], ["Zn", 0.02, -2.83, -2.82], ["Zn", 2.83, -2.83, -0.02], ["Zn", -2.85, -2.82, 0.05], ["Zn", -0.05, -2.83, 2.84], ["Zn", 2.91, -0.07, -2.9], ["Zn", 2.89, -0.05, 2.93], ["Zn", -2.93, -0.05, -2.91], ["Zn", -2.94, -0.07, 2.92]], "-2": [["Se", 1.44, 0.82, 1.77], ["Se", -1.65, 0.79, -1.61], ["Zn", 1.84, 1.52, -0.6], ["Se", -1.5, -1.97, 1.29], ["Se", 1.22, -2.08, -1.44], ["Zn", -0.22, 2.13, 2.88], ["Zn", -2.97, 2.13, -0.08], ["Zn", -0.26, 2.22, -3.01], ["Zn", 2.68, -0.8, -2.91], ["Zn", 2.7, -0.8, 2.98], ["Zn", -2.97, -0.72, 2.75], ["Se", -1.62, 3.55, 1.41], ["Se", 1.22, 3.65, -1.63], ["Zn", -3.05, -0.7, -2.91], ["Se", 4.01, 0.79, -1.56], ["Zn", 2.59, -3.53, -0.08]]}}}, "notes": {"on all the methods": ["Charges from +4 to −2 were calculated, in a supercell of 48 atoms whose images lie 9.9 Å apart. There, at one mean-value k-point, away from Γ, VASP relaxed 86 defect structures with PBEsol, and then, with r²SCAN, the best at each charge that the defect held. A relaxation stops, often at its first step in the second functional, once it is predicted to gain under 4 meV more in the first or 8 meV in the second (16 after its first step), and that gain is counted. One that runs out of steps may have up to 50 meV left. The size correction (after Kumagai and Oba) uses a static permittivity of 8.8. Of the structures in PBEsol, 56 began from random distortions, at charges of +3, +2, +1, 0, −1 and −2. Where PBEsol left other forms near the best there, the lowest few were relaxed in r²SCAN too. Last, two in PBEsol began from the best structure of a nearby charge. That stage, with its finds carried to nearby charges, lowered the first supercell's own state by 0.52 eV at −2. Since the first supercell's size can decide between close structures, three more of them, at charges of −1 and −2, were relaxed in r²SCAN in a larger one too. No clearly lower state came of that.", "Only the nearest neighbours are listed, so longer bonds may be left out.", "Every value leaves out spin–orbit coupling, which in r²SCAN narrows the host's gap by 0.12 eV (6%). It is strong in the 5d shell of Pt, so any level or spin that involves that shell is less sure.", "The host was relaxed with its symmetry kept. On a coarser k-mesh that both codes took, VASP's gap with the supercell's PAW files differs from our DFT code's in HSE06 by −0.017 eV (−0.7%), and in DD-RSH-CAM by −0.040 eV (−1.2%).", "DD-RSH-CAM's share of exact exchange comes from the electronic permittivity in r²SCAN, and wasn't made self-consistent. Fitted to the screening in the random-phase approximation on r²SCAN's bands, its inverse range is 1.21 Å⁻¹.", "The search can still miss a lower structure. In 91 settled defects of a random sample, twelve further random starting structures at each charge that they held lowered the least energy at some Fermi level by over 0.1 eV in 11, in r²SCAN's first supercell. The median of those falls was 0.4 eV (17% of the gap), and the largest 1.9 eV. Counting unstable charges too, 27 of 424 states fell by over 0.1 eV. This record's values include no such further random structures.", "To scale any error here, 0.1 eV is 3.8% of this crystal's gap in HSE06. The tests and other runs of ours that the methods' notes cite mostly used earlier builds of the programs."], "on r²SCAN": ["Aligned by the mean electrostatic potential, HSE06's valence-band top lies 0.35 eV below r²SCAN's, and its conduction-band bottom 0.17 eV above r²SCAN's, whose gap is 2.12 eV with the supercell's settings. Unless it is said below, a deep level stays put while those edges move, so its depth changes by that edge's shift.", "With r²SCAN, VASP also relaxed the states that are stable or nearly so in a larger supercell, of 96 atoms whose images lie 14.1 Å apart, and corrected them likewise. That changed their energies by −0.13 eV at +2, −0.07 eV at +1, +0.04 eV at 0, −0.01 eV at −1 and +0.09 eV at −2. The results include those changes, while the structures and the relaxation that follows a capture are the first cell's. Any other charge takes the change of the nearest one that was repeated. Counting from the valence-band top, the first cell alone gave (+1/0) at 0.84 eV; (0/−1) at 1.91 eV; (−1/−2) at 2.28 eV. A still larger cell might move (+1/0) by up to as much again, either way.", "At a charge of +2, with two unpaired electrons and 49% of the atoms' spin on one Pt, it has 4 Se at 2.46 Å, where Mg had 4 Se at 2.55 Å. At a charge of +1, with three unpaired electrons and 53% of the atoms' spin on one Pt, it has 4 Se at 2.50 Å, where Mg had 4 Se at 2.55 Å. At a charge of 0, with two unpaired electrons and 62% of the atoms' spin on one Pt, it has 4 Se at 2.49 to 2.57 Å, where Mg had 4 Se at 2.55 Å, and lies 0.3 Å off the site. At a charge of −1, with one unpaired electron and 70% of the atoms' spin on one Pt, it has 4 Se at 2.53 Å, where Mg had 4 Se at 2.55 Å. At a charge of −2, it has 4 Se at 2.42 to 2.81 Å and 1 Zn at 2.46 Å, where Mg had 4 Se at 2.55 Å, and lies 0.7 Å off the site, and one Zn atom has moved 1.2 Å towards the defect's site.", "These energies put the crystal 14 meV per atom above its competing phases of other formulas, which is within the functional's error, so it is taken as level with them, which narrows the chemical potentials' range or fixes them.", "At a charge of +1 the defect can capture an electron from the conduction-band bottom, which frees 1.69 eV. The atoms then move, by 5.3 amu^½ Å in mass-weighted distance, and give 0.34 eV to phonons, so the emission peaks at 1.35 eV. Of that relaxation, 0.10 eV is the correction for the cell's size, mostly for the ions' polarisation beyond it. The motion and its forces are only those within the cell. By the forces that set off that motion, the phonons' mean energy is 17 meV, and so the Huang–Rhys factor is 20. That makes the band 0.18 eV wide at half its height in the cold, and 0.32 eV at 300 K. The two states' parabolas cross 1.3 eV up, which is the classical barrier to capture without light. Any error in HSE06's gap passes into these energies. Stiff modes rule the phonons' mean energy, so the Huang–Rhys factor is a lower bound. This isn't the light of a transition within Pt's own d or f shells, which wasn't calculated. In our tests of an earlier version of this method in GaN, emission peaks were 0.15 to 0.9 eV too low, or 4 to 26% of its gap.", "Where Pt has a partly filled d or f shell, its levels are less sure, since r²SCAN misplaces such a shell. The spin isn't settled, since in the first supercell, with no unpaired electrons the charge of +2 lies only about 0.02 eV higher than with two; and with one unpaired electron the charge of +1 lies only about 0.09 eV higher than with three. That near the valence-band top, and at so high a charge, (+2/+1) may not lie in the gap at all, given the error of the correction for the cell's size. That near the conduction-band bottom, and at so high a charge, (−1/−2) may not lie in the gap at all, given the error of the correction for the cell's size.", "With the Fermi level at the valence-band top, the formation energy is 2.18 eV at a charge of +4. By these runs that charge is never stable, and in a larger cell the defect may not keep it.", "At a charge of +3, where it isn't stable, the last carriers may be the band's own, which only so small a cell holds near the defect. The size correction reaches 1.7 eV in the first supercell, so the energy at a charge of +3 is less sure. The level (+2/+1) lies inside r²SCAN's own valence band, and would leave the gap if it moved with that edge to HSE06's. HSE06 often makes so wide a gap too narrow, by a few tenths of an eV or, in the widest, by over 2 eV, so levels may lie further from one edge or both than is given, and one just inside the true gap may be missed. The edges' error also passes into the formation energies of charged states, and of those with a shallow or localised carrier.", "The chemical potentials rest on energies at 0 K in r²SCAN, by our DFT code, of the elements, the host and any competing phases, each relaxed within its symmetry and searched for lower magnetic states in small cells. Those phases were picked from lists of known and predicted crystals by earlier calculations and learned potentials' estimates, so one may have been missed. Unmeasured cells that seem to be only the host with a little of the guest weren't counted."], "on HSE06": ["Our DFT code then relaxed the perfect cell and ten of the defect's structures in HSE06, on the same lattice. The perfect cell's atoms hardly moved. The valence-band top and the gap of 2.64 eV are HSE06's by our DFT code for the crystal's own cell, whose atoms were relaxed likewise, but on a k-mesh and with its symmetry kept. That hardly changed the gap.", "At each structure's end our DFT code searched for a lower electronic state, with the net spin free. The atoms were held in that search, so it can miss a state that is lower only once they have moved. For the states that count it found none more than 0.03 eV lower.", "With r²SCAN, VASP also relaxed the states that are stable or nearly so in a larger supercell, of 96 atoms whose images lie 14.1 Å apart, and corrected them likewise. That changed their energies by −0.13 eV at +2, −0.07 eV at +1, +0.04 eV at 0, −0.01 eV at −1 and +0.09 eV at −2. HSE06 wasn't run in that cell, and its energies at those charges are given the same changes. A still larger cell might move a level by up to as much again, either way. Any other charge takes the change of the nearest one that was repeated.", "As the Fermi level rises through the gap, the defect's charge goes from +1 to 0, then −1, then −2. (+1/0) lies 0.81 eV above the valence-band top and 1.83 eV below the conduction-band bottom. (0/−1) lies 1.78 eV above the valence-band top and 0.86 eV below the conduction-band bottom. (−1/−2) lies 2.53 eV above the valence-band top and 0.11 eV below the conduction-band bottom.", "Counting from the valence-band top, the study from r²SCAN's energies, in the same gap, has (+2/+1) at 0.06 eV; (+1/0) at 0.95 eV; (0/−1) at 1.87 eV; (−1/−2) at 2.37 eV.", "At a charge of +1, with three unpaired electrons and 44% of the atoms' spin on one Pt, it has 4 Se at 2.48 Å, where Mg had 4 Se at 2.55 Å. At a charge of 0, with two unpaired electrons and 53% of the atoms' spin on one Pt, it has 4 Se at 2.47 to 2.53 Å, where Mg had 4 Se at 2.55 Å, and lies 0.3 Å off the site. At a charge of −1, with one unpaired electron and 61% of the atoms' spin on one Pt, it has 4 Se at 2.49 Å, where Mg had 4 Se at 2.55 Å. At a charge of −2, it has 4 Se at 2.41 to 2.79 Å and 1 Zn at 2.47 Å, where Mg had 4 Se at 2.55 Å, and lies 0.7 Å off the site, and one Zn atom has moved 1.2 Å towards the defect's site.", "The defect's own relaxation in HSE06 gained 0.08 eV at +4, 0.05 eV at +3, 0.03 eV at +2, 0.02 eV at +1, 0.02 eV at 0, 0.01 eV at −1 and 0.01 eV at −2.", "At a charge of −1 the defect can capture a hole from the valence-band top, which frees 1.78 eV. The atoms then move, by 4.5 amu^½ Å in mass-weighted distance, and give 0.35 eV to phonons, so the emission peaks at 1.42 eV. Of that relaxation, 0.11 eV is the correction for the cell's size, mostly for the ions' polarisation beyond it. The motion and its forces are only those within the cell. By the forces that set off that motion, the phonons' mean energy is 18 meV, and so the Huang–Rhys factor is 20. That makes the band 0.19 eV wide at half its height in the cold, and 0.32 eV at 300 K. The two states' parabolas cross 1.4 eV up, which is the classical barrier to capture without light. Any error in HSE06's gap passes into these energies. Stiff modes rule the phonons' mean energy, so the Huang–Rhys factor is a lower bound. This isn't the light of a transition within Pt's own d or f shells, which wasn't calculated. This hybrid's light, as it's calculated here, wasn't checked against measurement.", "Where Pt has a partly filled d or f shell, its levels are less sure, since its starting structures and spins come from semilocal functionals, and a hybrid too can misplace such a shell. That near the conduction-band bottom, and at so high a charge, (−1/−2) may not lie in the gap at all, given the error of the correction for the cell's size.", "HSE06 often makes so wide a gap too narrow, by a few tenths of an eV or, in the widest, by over 2 eV, so levels may lie further from one edge or both than is given, and one just inside the true gap may be missed."], "on DD-RSH-CAM": ["Our DFT code then relaxed the perfect cell and ten of the defect's structures in DD-RSH-CAM, on the same lattice. The perfect cell's atoms moved by up to 0.02 Å, which gained 0.03 eV, and the defect's structures were given the same moves beforehand. The valence-band top and the gap of 3.37 eV are DD-RSH-CAM's by our DFT code for the crystal's own cell, whose atoms were relaxed likewise, but on a k-mesh and with its symmetry kept. That widened the gap by 0.01 eV. DD-RSH-CAM's share of exact exchange falls from 100% at short range to 17% at long range, which is the inverse of the crystal's electronic permittivity, and is half way between at 0.4 Å.", "At each structure's end our DFT code searched for a lower electronic state, with the net spin free. The atoms were held in that search, so it can miss a state that is lower only once they have moved. For the states that count it found none more than 0.03 eV lower.", "With r²SCAN, VASP also relaxed the states that are stable or nearly so in a larger supercell, of 96 atoms whose images lie 14.1 Å apart, and corrected them likewise. That changed their energies by −0.13 eV at +2, −0.07 eV at +1, +0.04 eV at 0, −0.01 eV at −1 and +0.09 eV at −2. DD-RSH-CAM wasn't run in that cell, and its energies at those charges are given the same changes. A still larger cell might move a level by up to as much again, either way. Any other charge takes the change of the nearest one that was repeated.", "As the Fermi level rises through the gap, the defect's charge goes from +2 to +1, then 0, then −1, then −2. (+2/+1) lies 0.00 eV above the valence-band top and 3.37 eV below the conduction-band bottom. (+1/0) lies 1.05 eV above the valence-band top and 2.32 eV below the conduction-band bottom. (0/−1) lies 2.15 eV above the valence-band top and 1.22 eV below the conduction-band bottom. (−1/−2) lies 3.08 eV above the valence-band top and 0.29 eV below the conduction-band bottom.", "Counting from the valence-band top, the study from r²SCAN's energies, in HSE06's gap of 2.6 eV, has (+2/+1) at 0.06 eV; (+1/0) at 0.95 eV; (0/−1) at 1.87 eV; (−1/−2) at 2.37 eV. That puts (+2/+1) 2.58 eV, (+1/0) 1.69 eV, (0/−1) 0.77 eV and (−1/−2) 0.27 eV below HSE06's conduction-band bottom.", "At a charge of +2, with two unpaired electrons and 41% of the atoms' spin on one Pt, it has 4 Se at 2.42 Å, where Mg had 4 Se at 2.53 Å. At a charge of +1, with three unpaired electrons and 46% of the atoms' spin on one Pt, it has 4 Se at 2.47 Å, where Mg had 4 Se at 2.53 Å. At a charge of 0, with two unpaired electrons and 56% of the atoms' spin on one Pt, it has 4 Se at 2.46 to 2.51 Å, where Mg had 4 Se at 2.53 Å, and lies 0.3 Å off the site. At a charge of −1, with one unpaired electron and 67% of the atoms' spin on one Pt, it has 4 Se at 2.51 Å, where Mg had 4 Se at 2.53 Å. At a charge of −2, it has 4 Se at 2.42 to 2.80 Å and 1 Zn at 2.48 Å, where Mg had 4 Se at 2.53 Å, and lies 0.7 Å off the site, and one Zn atom has moved 1.2 Å towards the defect's site.", "The defect's own relaxation in DD-RSH-CAM gained 0.10 eV at +4, 0.06 eV at +3, 0.03 eV at +2, 0.01 eV at +1, 0.01 eV at 0, 0.00 eV at −1 and 0.02 eV at −2.", "At a charge of −1 the defect can capture a hole from the valence-band top, which frees 2.15 eV. The atoms then move, by 4.7 amu^½ Å in mass-weighted distance, and give 0.35 eV to phonons, so the emission peaks at 1.80 eV. Of that relaxation, 0.12 eV is the correction for the cell's size, mostly for the ions' polarisation beyond it. The motion and its forces are only those within the cell. By the forces that set off that motion, the phonons' mean energy is 18 meV, and so the Huang–Rhys factor is 19. That makes the band 0.19 eV wide at half its height in the cold, and 0.32 eV at 300 K. The two states' parabolas cross 2.3 eV up, which is the classical barrier to capture without light. Any error in DD-RSH-CAM's gap passes into these energies. Stiff modes rule the phonons' mean energy, so the Huang–Rhys factor is a lower bound. This isn't the light of a transition within Pt's own d or f shells, which wasn't calculated. This hybrid's light, as it's calculated here, wasn't checked against measurement.", "Where Pt has a partly filled d or f shell, its levels are less sure, since its starting structures and spins come from semilocal functionals, and a hybrid too can misplace such a shell. That near the valence-band top, and at so high a charge, (+2/+1) may not lie in the gap at all, given the error of the correction for the cell's size. That near the conduction-band bottom, and at so high a charge, (−1/−2) may not lie in the gap at all, given the error of the correction for the cell's size.", "The search can miss holes that are trapped on separate anions, and the hybrid was given a further start for them only where its notes say so, on one choice of atoms. So a state with several holes may lie lower than any here, by some tenths of an eV or more, which would move or add levels on the valence band's side."]}, "run_times": ["HSE06 single point, with a search for lower states, in our DFT code, 2 runs (48 atoms): 203 to 1,561 s each on 8 vCPUs (Intel Xeon).", "HSE06 relaxation, with a search for lower states, in our DFT code, 12 runs (48 atoms): 72 to 1,651 s each on 8 vCPUs (AMD EPYC, Intel Xeon).", "HSE06 band edges of the host in our DFT code, 2 runs (8 atoms): 8 to 10 s each on 16 vCPUs (AMD EPYC).", "HSE06 relaxation of the host's own cell in our DFT code (8 atoms): 14 s on 8 vCPUs (AMD EPYC).", "DD-RSH-CAM single point, with a search for lower states, in our DFT code, 2 runs (48 atoms): 267 to 1,706 s each on 8 vCPUs (AMD EPYC, Intel Xeon).", "DD-RSH-CAM relaxation, with a search for lower states, in our DFT code, 12 runs (48 atoms): 170 to 2,225 s each on 8 vCPUs (AMD EPYC, Intel Xeon).", "DD-RSH-CAM band edges of the host in our DFT code, 2 runs (8 atoms): 12 to 16 s each on 16 vCPUs (AMD EPYC).", "DD-RSH-CAM relaxation of the host's own cell in our DFT code (8 atoms): 32 s on 8 vCPUs (Intel Xeon).", "HSE06 single point of a reference in our DFT code, 2 runs (1 to 2 atoms): 9 to 37 s each on 8 vCPUs (AMD EPYC, Intel Xeon).", "r²SCAN single point, with a search for lower states, in our DFT code, 6 runs (48 atoms): 44 to 274 s each on 8 vCPUs (AMD EPYC, Intel Xeon).", "r²SCAN single point of a reference in our DFT code, 2 runs (1 to 2 atoms): 3 to 4 s each on 8 vCPUs (AMD EPYC).", "G₀W₀ of the host in our DFT code (8 atoms): 9 s on 16 vCPUs (AMD EPYC).", "G₀W₀ of a doped supercell in our DFT code (48 atoms): 152 s on 16 vCPUs (AMD EPYC)."]}